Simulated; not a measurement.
{"formula": "ZrCo", "space_group": "Pm-3m", "property": "a structure, formation energy and energy above competing phases from up to four learned potentials", "method": {"name": "a look by learned potentials, starting from the crystal as relaxed in r²SCAN", "program": "UPET 0.3.1; MACE 0.3.16; ASE 3.30", "run_in": "the learned potential PET-OMATPES", "as_run": ["Learned potentials relaxed the crystal again, with its symmetry kept, so the structure and all values here come from their relaxations and not from DFT's. They give no moments and no gap. This is PET-OMATPES's structure."], "in_general": "Up to four learned potentials, and not DFT, relax the crystal, its elements and its likeliest competing phases: PET-MAD 1.6 and PET-OMATPES, which learned r²SCAN, and PET-OMat and MACE-MPA-0, which learned PBE. The first that suits it gives the values. None has dispersion or tells magnetic orders apart. For nine in ten dense, nonmagnetic crystals, volume was within 1% of r²SCAN's, and energy above competing phases within 25 meV per atom. ASE relaxes each structure, and our own scripts compare their energies. A gas is taken as a solid, with a fixed correction to r²SCAN's gas in the potentials that learned that functional.", "caveats": ["In our tests against r²SCAN, PET-OMATPES's formation energies were typically 0.1 eV too low for each Co (with a scatter of 0.1)."]}, "notes": ["potential | learned from | space group | volume (Å³ per atom) | formation energy (eV per atom) | height above the lowest mixture (meV per atom)", "In our tests against r²SCAN, PET-OMATPES's formation energies were typically 0.1 eV too low for each Co (with a scatter of 0.1).", "Fixed settings of the potentials' relaxations of a crystal and its competing phases, unless a run says otherwise: BFGS moves the atoms and the cell together, in steps of up to 0.15 Å, until the forces are under 0.003 eV/Å or ten energies in a row lie within 0.04 meV per atom. It stops after 300 steps, or fewer in a cell of over 20 atoms, and has then settled only if its energy moved by under 2 meV per atom in the last fifth of those steps."], "caution": "Some of these results are doubtful; see the notes after them.", "values": {"volume_in_a_learned_potential_at_its_own_relaxed_structure_in_Å³_per_atom": 16.51, "formation_energy_in_a_learned_potential_at_its_own_relaxed_structures_in_eV_per_atom": -0.34, "energy_above_competing_phases_in_a_learned_potential_at_its_own_relaxed_structures_in_meV_per_atom": -128}, "structure": {"cell": {"a": 3.209}, "sites": [["Zr", "1a", 0, 0, 0], ["Co", "1b", 0.5, 0.5, 0.5]], "relaxed_in": "r²SCAN", "starting_structure": "a measured one from the Crystallography Open Database"}, "notes_on_the_results": {"notes": ["Learned potentials relaxed the crystal again, with its symmetry kept, so the structure and all values here come from their relaxations and not from DFT's. They give no moments and no gap. This is PET-OMATPES's structure.", "Relaxed ZrCo: space group Pm-3m, 2 atoms in the primitive cell, 16.51 Å³ per atom, 7.55 g/cm³", "{\"group\": \"Pm-3m\", \"cell\": {\"a\": 3.208}, \"sites\": [[\"Zr\", \"1a\", 0, 0, 0], [\"Co\", \"1b\", 0.5, 0.5, 0.5]]}", "Neighbours: Zr has 8 Co at 2.78 Å and 6 Zr at 3.21 Å. Co has 8 Zr at 2.78 Å and 6 Co at 3.21 Å.", "PET-OMATPES | r²SCAN | Pm-3m | 16.51 | −0.340 | −128", "PET-OMat | PBE | Pm-3m | 16.28 | −0.309 | −13", "MACE-MPA-0 | PBE | Pm-3m | 16.28 | −0.283 | 3", "Each potential's energies are on its own scale. It relaxed the elements too, and the listed phases that were likeliest to compete: 11 compounds of other formulas. In PET-OMATPES the energy above these competing phases is −128 meV per atom, which is the height above the mixture.", "PET-MAD is left out, since it learned from calculations without spin. Given the above, the following numbers count as no result, and can be far off. PET-MAD gave a volume of 15.85 Å³ per atom, a formation energy of −0.398 eV per atom and a height of 15 meV per atom above the lowest mixture.", "In PET-OMATPES, the lowest mixture is 65% Zr₇Co₁₀ (structure by analogy, space group Cmce) and 35% Zr₂Co (from the Materials Project, space group I4/mcm), by atoms. In PET-OMat, it is 75% Zr₅Co₄ (from Alexandria, space group C2/m) and 25% ZrCo₂ (from the Materials Project, space group Fd-3m), by atoms. In MACE-MPA-0 and PET-MAD, it is 50% Zr₂Co (from the Materials Project, space group I4/mcm) and 50% ZrCo₂ (from the Materials Project, space group Fd-3m), by atoms.", "Relaxing the crystal took 2 steps in PET-OMATPES (from PET-OMat's result), 2 steps in PET-OMat and 2 steps in MACE-MPA-0."]}, "run_times": {"this_calculation": ["The learned potentials MACE-MPA-0, PET-MAD, PET-OMat and PET-OMATPES, relaxation in each, 16 runs: from 8 s (2 atoms) to 29 s (34 atoms) on 4 vCPUs (AMD EPYC), summing to 4.4 min."]}}